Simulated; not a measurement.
{"property": "core-level binding energies and their shifts (XPS)", "surface": "amorphous Al₂O₃ with 7.2 OH per nm²", "species": "HexSH (hexanethiol), adsorbed whole. Its S is bonded to 1 Al of the surface.", "structure_from": "r²SCAN+rVV10 in our DFT code relaxed it, after a search with a learned potential. It's the lowest structure found in which the adsorbate stays whole, and its reactions, which may lead lower, weren't searched for. In that functional it lies at -1.09 eV from the clean slab and the free adsorbate.", "series": ["Core levels after adsorption of H2S and the thiols, RSH, on amorphous Al₂O₃ with 7.2 OH per nm², changing the group R", "Core levels after adsorption of HexSH on hydroxylated amorphous oxides, changing the oxide"], "slab": "The slab was cut from a glass that the learned potential PET-MAD-S 1.6 quenched from the melt, and that r²SCAN+rVV10 relaxed to zero stress. Its lower part is held, and carries three split water molecules. That potential placed the water, and annealed the slab, and r²SCAN+rVV10 then chose among several forms. The cell holds 2 copies of that patch, and the counts and areas in its description are for one. Here its cell has 72 Al, 122 O, 42 H, 6 C and S in all, on 2.22 nm², which makes 0.45 of the added species per nm². This is one patch of 1.1 nm² of one glass, whose sites differ from each other and from other patches'. The clean face is metastable, as a rearranged form of a slab of 111 atoms lies about 1.0 eV lower in r²SCAN+rVV10.", "definition": "A binding energy is the energy that takes one electron out of that atom's core shell, with the other electrons relaxed and the nuclei held, as in the main line of an X-ray photoelectron spectrum (XPS). It counts from the clean face's vacuum level, with the substrate's own lines held where they are on the clean face, as spectra are aligned in practice. A measured spectrum counts from the sample's Fermi level, and so lies several eV lower, so it's the distances between the lines here, the substrate's included, that compare with one. A shift is this line less the other, so that a positive one is a higher binding energy. Its initial-state part is the change in the depth of the shell's Kohn–Sham level without a hole, and its final-state part is the rest, which is negative where the hole is better screened. Satellites, multiplets and vibrations are left out.", "method": "Plane-wave PAW DFT in VASP 6.6.1, in r²SCAN, HSE06 and PBEsol, all on that one structure, with a cutoff of 450 eV, real-space projectors, Gaussian smearing of 0.05 eV, the Γ point, and the Coulomb kernel cut off across the vacuum. The PAW files are Al_GW, O, H, C and S_GW. Each energy is the difference of two self-consistent total energies, with and without the hole (ΔSCF). The hole is spherical and has no spin, and the rest of the core is frozen. The runs have no spin. The electron leaves the slab. Our own classical correction turns the thin slab, with a hole in every cell, into a thick solid with one hole. It treats the hole as a charge in a layered dielectric (after Komsa and Pasquarello, Phys. Rev. Lett. 110, 095505, 2013), whose permittivity is the slab's own answer to a field in r²SCAN. With a hole the bands' fillings are held, with few or no empty bands, so VASP's warnings of too few bands and of their order are expected. The energy is minimised until a step gains under 3 meV, or for at most 16 steps (twice, if those still gain over 30), in PBEsol from the ground state's orbitals, and then in each other functional from the last one's. That aims at the state which grows out of the ground state, though where the hole pulls an empty level down, electrons can drift into it. Charges are Bader's, from critic2, and count the hole's own. They're only a rough guide to a shift, since a hole makes its atom's basin swell, and the border between two atoms of one element moves easily. So a species' gain of Bader electrons overstates what the hole draws from the slab, most of all where its atom is bonded to the surface. A bond here is a distance within about 0.4 Å of the sum of two covalent radii.", "scale": "The calculation gives only differences, so each functional is made to match one measured line of each element, which no shift depends on: S 2p3/2 at 170.2 eV in H2S gas (as given by Jolly, 1980); C 1s at 290.84 eV in CH4 gas (as given by Wang and Chong, 2025); Al 2p3/2 at 72.7 eV from the Fermi level in aluminium (as given by Preobrajenski et al., 2021), with HSE06 made to match r²SCAN on AlCl3 gas instead; O 1s at 539.9 eV in H2O gas (as given by Ozaki et al., 2016). ", "known_errors": "Our lab check was on OH, water and small molecules on oxides, half of them on TiO₂. r²SCAN missed 14 measured shifts between two lines of one element in one sample by 0.30 eV on average, or 11% of their mean size (HSE06 by 0.31 eV and PBEsol by 0.29 eV), and by 1.1 at most, and had the right sign in 14 of the 14 of 0.2 eV or more. It missed 4 distances between lines of unlike elements by 0.34 eV on average, or 0.16% (HSE06 by 0.26 eV and PBEsol by 0.53 eV), and by 0.5 at most. That met our own marks. It had no case like this one, with such a species on this sort of substrate, so these values' errors may be larger. The scale of Al is set in a metallic crystal, and carries over to other materials less well. On such scales r²SCAN's binding energies of gases were off from measurements by -0.1 to +0.1 eV for Sn, -1.2 to -0.3 eV for Ti, -1.1 to -0.3 eV for Cr, +0.3 to +0.4 eV for Fe and +0.2 to +0.9 eV for Co (at most 0.3%), and no other element was tested. A distance between such a line and another element's has that error too, and shifts between like compounds should be surer. On the molecules by which we chose the PAW files, r²SCAN's shifts differed on average from those of all-electron PySCF, whose whole core relaxes, by 0.29 eV for S (6%; 6 molecules; 0.05 eV in the final-state part alone), 0.05 eV for C (1%; 10 molecules; 0.03 eV in the final-state part alone), 0.15 eV for Al (6%; 6 molecules; 0.09 eV in the final-state part alone) and 0.03 eV for O (2%; 8 molecules; 0.05 eV in the final-state part alone). In tests on a few insulators and semiconductors, a line moved by 0.03 eV on average and 0.16 at most with the holes twice as far apart, at the same coverage (21 holes, in PBEsol); by 0.03 eV on average and 0.10 at most with a thicker slab (9 holes, in PBEsol); by 0.01 eV on average and 0.08 at most with a finer k-mesh (15 holes, in PBEsol); by 0.03 eV on average and 0.13 at most with a cutoff of 600 eV and exact projectors (9 holes, in r²SCAN). Between our thin slabs of one compound, the distance of the substrate's own lines from each other varies by up to about 0.4 eV (0.7 in SrTiO₃). No shift of a surface species from a free molecule was checked against measurements, and such a one also has the error of the face's vacuum level. The lines are for this coverage, and include the field of the species in the other cells. In three PBEsol tests outside metals, a quarter of the coverage moved a line by 0.14 to 0.37 eV, or 14 to 27% of the species' change to the vacuum level. A line also depends on its structure: bonds 0.02 Å shorter moved one molecule's Hf 4f by 0.22 eV.", "substrate": {"about": "Its own lines are of a hole on one atom near the clean slab's middle, which is only 5 Å under its outermost atoms, moved by their initial-state shifts to the mean of that element's atoms there.", "binding_energy_eV": {"Al 2p3/2": {"r²SCAN": 79.2, "HSE06": 79.16, "PBEsol": 78.93}, "O 1s": {"r²SCAN": 536.03, "HSE06": 535.99, "PBEsol": 536.04}}, "standard_deviation_of_those_atoms'_levels_in_r²SCAN_eV": {"Al": 0.38, "O": 0.44}, "electronic_permittivity_in_the_slab's_middle_in_r²SCAN": 2.8, "change_of_the_vacuum_level_from_the_clean_face's_in_r²SCAN_eV": -0.32}, "lines": [{"line": "S 2p3/2", "atom": "S1", "which_is": "S in HexSH, bonded to H and C, and to Al of the surface", "atoms_like_it_with_itself": 1, "bond_lengths_ang": {"H": [1.35], "C": [1.82], "surface Al": [2.57]}, "height_over_the_clean_face's_outermost_heavy_atom_ang": 0.4, "binding_energy_eV": {"r²SCAN": 169.24, "HSE06": 169.28, "PBEsol": 169.2}, "in_r²SCAN": {"bader_charge_without_and_with_the_hole_e": [-0.04, -0.09], "species'_gain_of_bader_electrons_with_the_hole": 0.13, "correction_for_the_hole's_images_already_included_eV": 1.85}}, {"line": "C 1s", "atom": "C2", "which_is": "C in HexSH, bonded to 2 H, C and S", "atoms_like_it_with_itself": 1, "bond_lengths_ang": {"H": [1.09, 1.09], "C": [1.52], "S": [1.82]}, "height_over_the_clean_face's_outermost_heavy_atom_ang": 1.2, "binding_energy_eV": {"r²SCAN": 290.98, "HSE06": 291.02, "PBEsol": 290.94}, "in_r²SCAN": {"bader_charge_without_and_with_the_hole_e": [-0.05, -1.08], "species'_gain_of_bader_electrons_with_the_hole": 0.1, "correction_for_the_hole's_images_already_included_eV": 1.89}}, {"line": "C 1s", "atom": "C3", "which_is": "C in HexSH, bonded to 3 H and C", "atoms_like_it_with_itself": 1, "bond_lengths_ang": {"H": [1.09, 1.09, 1.09], "C": [1.52]}, "height_over_the_clean_face's_outermost_heavy_atom_ang": 0.1, "binding_energy_eV": {"r²SCAN": 289.41, "HSE06": 289.42, "PBEsol": 289.37}, "in_r²SCAN": {"bader_charge_without_and_with_the_hole_e": [-0.03, -1.12], "species'_gain_of_bader_electrons_with_the_hole": 0.08, "correction_for_the_hole's_images_already_included_eV": 1.82}}, {"line": "C 1s", "atom": "C4", "which_is": "C in HexSH, bonded to 2 H and 2 C", "atoms_like_it_with_itself": 4, "bond_lengths_ang": {"H": [1.1, 1.1], "C": [1.53, 1.53]}, "height_over_the_clean_face's_outermost_heavy_atom_ang": 1.2, "binding_energy_eV": {"r²SCAN": 290.15, "HSE06": 290.18, "PBEsol": 290.16}, "in_r²SCAN": {"bader_charge_without_and_with_the_hole_e": [0.01, -1.09], "species'_gain_of_bader_electrons_with_the_hole": 0.07, "range_of_the_like_atoms'_initial-state_shifts_from_this_one_eV": [-0.3, 0.29], "correction_for_the_hole's_images_already_included_eV": 1.91}}, {"line": "Al 2p3/2", "atom": "Al5", "which_is": "surface Al bonded to 5 O, and to S of the species", "atoms_like_it_with_itself": 1, "bond_lengths_ang": {"O": [1.83, 1.87, 1.89, 1.94, 2.05], "species S": [2.57]}, "height_over_the_clean_face's_outermost_heavy_atom_ang": -2.0, "binding_energy_eV": {"r²SCAN": 79.75, "HSE06": 79.72, "PBEsol": 79.46}, "shifts": [{"from": "the substrate's own line", "eV": {"r²SCAN": 0.55, "HSE06": 0.57, "PBEsol": 0.53}, "initial-state_part_in_r²SCAN_eV": 0.58, "final-state_part_in_r²SCAN_eV": -0.03}], "in_r²SCAN": {"bader_charge_without_and_with_the_hole_e": [2.5, 2.86], "correction_for_the_hole's_images_already_included_eV": 1.68}}], "agreement_of_the_functionals": {"shifts_whose_sign_they_agree_on": 1, "shifts_whose_sign_they_disagree_on": 0, "their_mean_span": "0.04 eV, or 7% of the shifts' mean size"}, "clean_face's_top_atoms'_binding_energies_in_r²SCAN_eV": ["Al bonded to 5 O, 1.4 Å deep: 79.40", "Al bonded to 5 O, 3.2 Å deep: 79.84", "Al bonded to 6 O, 2.8 Å deep: 79.67", "Al bonded to 4 O, 3.0 Å deep: 79.31"], "structure": {"about": "In Å, with z along the outward normal. The atoms with lines are numbered, and the rest of the species and the slab's nearest atoms follow.", "cell_ang": [[14.947, 0.0, 0.0], [-0.473, 14.837, 0.0], [0.0, 0.0, 25.0]], "atoms": ["S1 0.00 0.00 0.00", "C2 -1.54 0.63 0.75", "C3 -0.63 5.93 -0.33", "C4 -0.95 3.66 0.75", "Al5 -0.79 -0.49 -2.40", "C -0.06 4.90 0.63", "C -0.46 2.69 1.83", "C -1.32 1.45 2.02", "H 0.06 6.76 -0.46", "H -1.58 6.33 0.03", "H -0.80 5.47 -1.31", "H 0.07 5.34 1.62", "H 0.93 4.58 0.28", "H -1.98 3.96 0.98", "H -0.97 3.16 -0.23", "H -0.42 3.23 2.79", "H 0.57 2.40 1.62", "H -2.32 1.74 2.37", "H -0.89 0.81 2.79", "H -2.13 -0.27 0.94", "H -2.07 1.19 -0.01", "H 0.57 1.19 -0.26", "O -2.59 -0.16 -2.30", "O -0.90 -2.24 -1.77", "O -0.37 1.30 -2.82", "O 1.08 -0.73 -2.88", "O -1.27 -1.38 -4.17", "H -3.06 2.80 -0.83", "H -2.73 6.52 -1.85", "O -3.76 2.40 -1.35", "O 2.46 7.35 -0.41", "H -0.10 -2.64 -1.37", "O -1.72 3.91 -3.22", "H 2.72 6.47 -0.14", "O -3.20 8.18 -1.03", "Al 1.28 0.93 -3.40", "O -2.80 6.58 -2.82", "Al -3.10 -0.98 -3.90", "Al -0.13 4.58 -3.89", "Al -4.14 0.60 -1.84", "O 1.30 4.39 -2.92", "Al -1.45 -3.12 -3.29", "O -4.81 -0.02 -0.38", "H -4.93 -0.96 -0.27", "Al -1.35 2.24 -3.95", "Al 1.62 -2.08 -3.84"]}, "run_times": ["the ground state of a slab in VASP, in PBEsol and then r²SCAN and then HSE06, with its answer to a field (243 atoms): 5,855 s on 16 vCPUs (AMD EPYC).", "a core hole of a slab in VASP, in PBEsol and then r²SCAN and then HSE06, 5 runs (243 atoms): 2,826 to 3,833 s each on 16 vCPUs (AMD EPYC)."]}